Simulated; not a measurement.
{"formula": "CuMg14CoO16", "space_group": "Pmmm", "property": "orbital make-up of the electronic states", "method": {"name": "r²SCAN+U (U = 2.3 eV on Co), with Löwdin's projections of the states", "program": "our DFT code", "known_error": "In our tests on eleven compounds of Cr to Ni, VASP's U, which acts on other orbitals than our DFT code's, gave the d states 1 to 9 points more of the valence edge, in one made the lowest empty state another band's, and moved the d states' centre up by up to 0.4 eV and the anion's p down by up to 0.6 in the five where those were compared, while another choice of orbitals often changes a share by 10 to 60% of itself."}, "notes": ["Our DFT code projects the states on free atoms' orbitals, made orthogonal by Löwdin's method, and our own script averages over energy, so counts and shares are approximate.", "A shell's centre is the mean energy of the middle 80% of its filled states, over all its element's atoms, and its marks are the means around their 10% and 90% points. Its count includes its share of the bonds, so a formally empty shell has one too.", "What a shell has below the lowest energy that is counted, as in the 2s bands of N, O and F, is left out, so its count can be short.", "Energies are from the valence-band top, and states are counted down to −12 eV. A shell may have gaps between its marks, so its centre is a mean and needn't be a level. Weight in a distant band can pull a mark far out, and the centre too.", "The U lowers the filled states of the shell that it acts on and raises the empty ones, so these figures depend on its size.", "The shares of the highest filled and the lowest empty state are means over any states that are degenerate with them. Those within 0.3 eV can differ, since a flatter band nearby can outweigh that state.", "The rest of the states lies in shells that aren't named, such as most elements' outer s, or in no orbital, as between the atoms. Most metals' empty p shells aren't projected on, so their neighbours' counts and shares take in part of that weight.", "The remaining notes are on the crystal's structure and ground state.", "r²SCAN binds monovalent Cu in oxides too weakly against divalent Cu and the metal, by about 0.1 eV for each Cu atom in our test against measurement. So it makes Cu₂O unstable against CuO and Cu, though the real one is stable.", "r²SCAN+U can choose the wrong magnetic order, or give one to a crystal that really has none."], "caution": "The crystal's structure or ground state is in some doubt; see the notes after the results.", "values": {"filled_shells": {"Cu 3d": {"electrons_per_atom": 9.3, "centre_eV": -2.59, "lower_mark_eV": -5.2, "upper_mark_eV": -0.9}, "Co 3d": {"electrons_per_atom": 7.2, "centre_eV": -3.65, "lower_mark_eV": -6.3, "upper_mark_eV": -1.3}, "O 2p": {"electrons_per_atom": 5.5, "centre_eV": -3.76, "lower_mark_eV": -5.8, "upper_mark_eV": -2.2}}, "shares_within_0.3_eV_of_the_valence_band_top_percent": {"Cu 3d": 57, "O 2p": 39, "the rest": 4}, "shares_within_0.3_eV_of_the_conduction_band_bottom_percent": {"Cu 3d": 59, "O 2p": 34, "Co 3d": 2, "the rest": 5}, "shares_of_the_highest_filled_state_percent": {"Cu 3d": 54, "O 2p": 41, "Co 3d": 1, "the rest": 4}, "shares_of_the_lowest_empty_state_percent": {"Cu 3d": 66, "O 2p": 30, "the rest": 4}}, "structure": {"cell": {"a": 4.201, "b": 8.484, "c": 8.366}, "sites": [["Cu", "1a", 0, 0, 0], ["Mg", "1e", 0, 0.5, 0], ["Mg", "1g", 0, 0.5, 0.5], ["Mg", "2o", 0.5, 0.2507, 0], ["Mg", "2p", 0.5, 0.2497, 0.5], ["Mg", "2s", 0.5, 0, 0.2476], ["Mg", "2t", 0.5, 0.5, 0.2497], ["Mg", "4u", 0, 0.2506, 0.2475], ["Co", "1c", 0, 0, 0.5], ["O", "1b", 0.5, 0, 0], ["O", "1d", 0.5, 0, 0.5], ["O", "1f", 0.5, 0.5, 0], ["O", "1h", 0.5, 0.5, 0.5], ["O", "2m", 0, 0.2606, 0], ["O", "2n", 0, 0.2494, 0.5], ["O", "2q", 0, 0, 0.2428], ["O", "2r", 0, 0.5, 0.2525], ["O", "4v", 0.5, 0.2486, 0.2504]], "relaxed_in": "r²SCAN+U (U = 2.3 eV on Co)", "starting_structure": "a calculated one from the Materials Project"}, "ground_state": {"method": "r²SCAN+U", "program": "our DFT code", "energy_above_hull_meV_per_atom": 14, "magnetic_order": "antiferromagnetic"}, "notes_on_the_results": {"notes": ["The remaining notes are on the crystal's structure and ground state.", "The electrons with a U may settle in several states, and this is the lowest that a search found in this cell.", "The crystal has moments on Cu, which has no U, and in our tests on such compounds the gap in r²SCAN+U was typically a third of HSE06's."]}, "run_times": {"this_property": ["Our DFT code, r²SCAN+U single point with density of states (64 atoms, 4×4×4 k-mesh, 7×7×7 k-mesh for the density of states, spin-polarised): 7.9 min on 16 vCPUs (AMD EPYC)."]}}